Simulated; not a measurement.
{"fragment": "CHNC(CH3)NCH", "formula": "C4H5N2", "face": "RuAl(110)", "about": "Part of a network of reactions for the thermal atomic layer deposition of RuAl on itself. The slab was cut from the crystal at rev-vdW-DF2's lattice (a = 2.993 Å), and is 6.3 Å thick, with its lowest 50% of atoms held and Al and Ru outermost. In rev-vdW-DF2 its surface energy is 42% above that of the lowest face that was tried, (100), at chemical potentials midway between those of the film's equilibria with its two neighbouring solids. In rev-vdW-DF2's tests of this slab with Cl, CO and an adatom, a finer k-mesh than the energies' moved an energy of adsorption by up to 0.007 eV (0.4%), a wider cell (where the site was the same) by 0.01 eV (0.6%), and more held layers by 0.05 eV (2.7%), where the percentages are of those energies' mean size. The clean slab has no moment in rev-vdW-DF2, but r²SCAN+rVV10 has a magnetic state that is 1 meV an atom lower, which isn't used.", "method": "Plane-wave PAW DFT. rev-vdW-DF2 made the structures and vibrations, from starts that learned potentials proposed, and r²SCAN+rVV10, optB88-vdW and RPBE are single points on those structures. optB88-vdW is close kin to rev-vdW-DF2, so their agreement shows little, and RPBE has no dispersion, so it binds large fragments too weakly. A star marks what is adsorbed. Each fragment is alone in its cell on a clean face, where a film that grows is crowded and rough. Energies are electronic, with no zero-point energy unless they say so. The slab is Al32Ru32, with its lowest 32 atoms held, in a cell of 1.01 nm² by 25 Å, with a dipole correction. Its k-mesh is 2×2 shifted for structures and 3×3 for energies, which are extrapolated from a Gaussian smearing of 0.2 eV. Each energy had a search for lower electronic states. rev-vdW-DF2's also tested for a magnet, and the other methods have spin only where it found one. Free molecules and solids were relaxed in rev-vdW-DF2 too, in cells and meshes of their own, and each method has one cutoff for them and the slab. Atoms count as bonded within 1.22 times the sum of their covalent radii plus 0.1 Å, and hollows of different stacking aren't told apart. Wavenumbers are with the slab held still, so by the reduced mass the stretch of a bond to one of its atoms is too low, by up to about half where that atom is much the lighter.", "search": "The learned potential PET-MAD relaxed 112 starts, which were made by docking it at random sites. It then tried 96 changes to the lowest. Another learned potential relaxed 144 more starts. DFT relaxed 5 of the proposed structures.", "known_errors": ["Against 9 binding energies of H, O and small molecules on Ru, Rh and Ir, derived from measurements, the mean absolute error was 0.33 eV (29% of the mean size) in rev-vdW-DF2, 0.49 (43%) in r²SCAN+rVV10, 0.33 (29%) in optB88-vdW and 0.29 (25%) in RPBE. In rev-vdW-DF2, all of them were too strong. RPBE's error is mostly that of NH₃ and two alkanes, which it binds too weakly or not at all. In rev-vdW-DF2, 7 differences between them of over 0.2 eV (0.61 on average) were 25% off, and 100% had the right sign. So rev-vdW-DF2 missed our pass mark (0.2 eV and 25%, with differences under 50% off and 85% right in sign). Trends between faces are barely tested. No measured case had a halogen, a precursor or a large ligand, or was on Mo or a compound.", "A random 75 early fragments were searched again, about three times as hard and from another seed. In rev-vdW-DF2 that found a state over 0.1 eV lower (3% of a mean formation energy) in 6 of them, by at most 0.8 eV. The larger ones among them had had about 50 to 65 starts on PET-MAD, where later ones have 112."], "first_starts_that_became_something_else_on_PET-MAD": {"CNC(CH3)NC* + 2 H*": 7, "CHNC(CH3)NC* + H*": 3, "cyclo[C(CH3)NCHCHN]*": 3}, "formation_energy_eV": {"reaction": "4 CH4(g) + 2 NH3(g) → CHNC(CH3)NCH* + 8.5 H2(g)", "rev-vdW-DF2": 4.07, "r²SCAN+rVV10": 4.57, "optB88-vdW": 4.13, "RPBE": 6.25, "range": "2.18 eV, 46% of their mean size (0.50 eV without RPBE)", "signs": "agree"}, "in_rev-vdW-DF2": {"bonded": "C to 2 Ru (×2); N to 1 Al and 1 Ru (×2)", "bonds_to_the_slab_Å": {"C1–Ru(s)": [2.06, 2.1], "N3–Al(s)": [1.92], "N3–Ru(s)": [2.21], "N9–Ru(s)": [2.05], "N9–Al(s)": [2.4], "C10–Ru(s)": [2.06, 2.15]}, "own_bonds_Å": {"C1–N3": 1.41, "N3–C4": 1.39, "C4–C5": 1.49, "C4–N9": 1.33, "N9–C10": 1.39}, "bader_charge_e": -1.4, "bader_charges_e": {"C1": 0.03, "N3": -1.35, "C4": 0.91, "C5": 0.04, "N9": -1.34, "C10": 0.09}, "work_function_eV": {"clean": 4.91, "with_it": 4.02}, "d_band_centre_of_the_bonded_atoms_when_clean_eV": -0.83, "largest_move_of_a_slab_atom_Å": 0.21, "wavenumbers_cm-1": "91 133 154 199 248 303 315 342 374 458 494 507 574 631 700 709 786 916 996 1076 1128 1151 1199 1263 1352 1415 1423 1489 2934 2948 2965 3001 3033", "poses_and_their_eV_above_it_on_the_structures_mesh": [["C to 2 Ru (×2); N to 1 Al and 1 Ru (×2)", 0.0], ["C to 1 Al and 2 Ru; H to 1 Ru; N to 1 Al and 1 Ru; C to 2 Ru", 0.32], ["C to 1 Ru; N to 1 Al and 1 Ru; C to 2 Ru", 0.34], ["C to 2 Ru; N to 1 Al and 1 Ru; C to 1 Al and 2 Ru; H to 1 Ru", 0.44]], "structure_Å": "C1 0.00 0.00 1.56; H2 -0.51 0.28 2.49; N3 0.65 -1.25 1.51; C4 0.49 -2.43 2.22; C5 -0.35 -2.57 3.44; H6 0.22 -2.30 4.34; H7 -0.69 -3.61 3.55; H8 -1.23 -1.92 3.38; N9 1.23 -3.40 1.71; C10 1.43 -4.77 1.64; H11 1.90 -5.24 2.52; Ru(s) 0.67 1.31 0.11; Ru(s) -1.03 -1.07 0.07; Al(s) 1.76 -1.20 -0.06; Al(s) -0.28 -3.59 -0.15; Ru(s) 2.46 -3.69 0.09; Ru(s) 0.66 -5.97 0.15"}, "doubts": ["Some of these results are doubtful; see the notes after them."], "notes_on_the_results": {"doubts": ["In DFT 1 of its 5 starts didn't stay whole, and the lowest of those became CHNC(CH3)NC* + H*, so this minimum may be a high and short-lived one, whose energy is no guide to how strongly the face binds it."]}, "run_times": ["a search for a fragment's poses with the learned potential PET-MAD (75 atoms): 561 s on 16 vCPUs (AMD EPYC).", "relaxations with a learned potential, and not DFT (75 atoms): 9 s on one shared H100.", "rev-vdW-DF2 relaxation of a slab, 6 runs (64 to 75 atoms): 22 to 168 s each on 16 vCPUs (AMD EPYC, Intel Xeon).", "rev-vdW-DF2 single point on a slab, with a search for lower electronic states, 3 runs (64 to 75 atoms): 15 to 615 s each on 16 vCPUs (AMD EPYC, Intel Xeon).", "r²SCAN+rVV10 single point on a slab, with a search for lower electronic states, 2 runs (64 to 75 atoms): 202 to 249 s each on 16 vCPUs (Intel Xeon).", "optB88-vdW single point on a slab, with a search for lower electronic states, 2 runs (64 to 75 atoms): 29 to 57 s each on 16 vCPUs (AMD EPYC, Intel Xeon).", "RPBE single point on a slab, with a search for lower electronic states, 2 runs (64 to 75 atoms): 20 to 24 s each on 16 vCPUs (AMD EPYC).", "rev-vdW-DF2 force constants of an adsorbate by finite differences in the DFT code, 2 runs (75 atoms): 297 to 396 s each on 16 vCPUs (AMD EPYC)."]}